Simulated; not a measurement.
{"formula": "AgBi2F8", "space_group": "C2/m", "property": "relaxed structure and formation energy", "method": {"name": "r²SCAN", "program": "dft", "known_error": "On oxides and halides in our tests, it missed measured formation enthalpies by 0.07 eV per atom and volumes by 1% on average. Its competing phases and elements may have used any of our builds. Put on one zero, their energies agreed within 0.13 meV per atom in nine of ten, but about one magnetic run in fifty ended in another state."}, "notes": ["A learned potential took the relaxation's first steps, and DFT finished it. No distortion of lower symmetry was looked for, except any that an order of spins or orbitals brings, so the crystal may be unstable against one.", "The values with spin–orbit coupling rest on a further run, with no atom moved and the spins started along c. All the others leave it out. In our tests on four compounds of Pb, formation energies lay 0.12 eV per atom below measured enthalpies on average without the coupling, and 0.03 below with it.", "The hull is built from a list of measured and predicted phases of these elements, in the same method. Most of those were relaxed by a learned potential and then loosely by DFT, which in a few left the potential's cell as it was.", "In our tests the cohesive energies of 22 transition metals missed by 0.4 eV per atom on average, and a compound carries its elements' errors in proportion.", "Without spin–orbit coupling, which lowers free atoms of Tl, Pb, Bi and Po, the cohesive energy is too high.", "A label such as F1 counts that element's sites, in the structure's order.", "The formation energy is relative to fcc Ag, rhombohedral Bi and F₂ molecules.", "Our list of phases has no other structure of this formula, so none was compared.", "Its gap is called direct or indirect in the zone of the magnetic cell, which is twice as large as the crystal's primitive cell and folds its bands.", "r²SCAN can choose the wrong magnetic order, or give one to a crystal that really has none."], "caution": "Some of these results are doubtful; see the notes after them.", "values": {"formation_energy_eV_per_atom": -2.182, "energy_above_hull_meV_per_atom": 80, "cohesive_energy_eV_per_atom": 3.5, "band_gap_eV": 0.99, "gap_is_direct": false, "least_direct_gap_eV": 1.0, "density_g_per_cm3": 7.35, "volume_Å3_per_atom": 13.92, "magnetic_order": "antiferromagnetic", "kind_of_order_is_decided_in_this_method": true, "net_moment_μB_per_formula_unit": 0.0, "formation_energy_with_spin_orbit_eV_per_atom": -2.075, "band_gap_with_spin_orbit_eV": 0.98, "dimensions_of_bonding": 3, "is_polar": false, "nearest_neighbours_Å": {"Ag–F": 2.12, "Bi–F": 2.18}, "neighbours": {"Ag": "4 F (2 at 2.12 and 2 at 2.23 Å) [AgF₄ square]", "Bi": "8 F at 2.18 to 2.55 Å", "F1": "1 Ag at 2.23 Å and 2 Bi at 2.41 Å", "F2": "1 Ag at 2.12 Å and 2 Bi at 2.55 Å", "F3": "2 Bi at 2.18 and 2.39 Å (109° apart)"}, "shortest_distances_of_other_pairs_Å": {"Bi–Bi": 3.73, "Ag–Bi": 3.86}, "lowest_mixture_of_other_formulas": [{"formula": "BiF3", "space_group": "Pnma", "share_of_atoms": 0.727, "formation_energy_eV_per_atom": -2.612, "structure_is_from": "the Materials Project"}, {"formula": "AgF2", "space_group": "Pbca", "share_of_atoms": 0.273, "formation_energy_eV_per_atom": -1.328, "structure_is_from": "the Materials Project"}], "energy_above_that_mixture_meV_per_atom": 80}, "structure": {"cell": {"a": 7.076, "b": 10.214, "c": 4.457, "beta": 108.05}, "sites": [["Ag", "2a", 0, 0, 0], ["Bi", "4h", 0, 0.308, 0.5], ["F", "4g", 0, 0.2183, 0], ["F", "4i", 0.3151, 0, 0.1731], ["F", "8j", 0.1977, 0.1392, 0.6066]], "relaxed_in": "r²SCAN", "before_relaxation": {"source": "a calculated one from the Alexandria database", "space_group": "C2/m", "cell": {"a": 7.116, "b": 10.335, "c": 4.551, "beta": 107.97}, "sites": [["Ag", "2a", 0, 0, 0], ["Bi", "4h", 0, 0.3084, 0.5], ["F", "4g", 0, 0.2171, 0], ["F", "4i", 0.325, 0, 0.1862], ["F", "8j", 0.2021, 0.1392, 0.6096]]}}, "notes_on_the_results": {"notes": ["Through its 4 F, Ag shares corners with 8 Bi. Through its 8 F, Bi shares edges with 3 Bi, and corners with 4 Ag and 2 Bi.", "Without a U, the gap in r²SCAN of a compound with moments on an open d shell can be several times too narrow."]}, "run_times": {"relaxation_and_ground_state": ["The learned potential PET-MAD, first guess at the structure, which DFT may not use (11 atoms): 16 s on 4 vCPUs (AMD EPYC).", "r²SCAN single point, 7 runs (11 atoms): from 10 s (135 k-points, light settings) to 17 s (160 k-points, spin-polarised, light settings) on 4 vCPUs (AMD EPYC), summing to 1.8 min.", "r²SCAN single point, 8 runs (spin-polarised): from 9 s (22 atoms, 75 k-points, light settings) to 15 s (22 atoms, 135 k-points) on 16 vCPUs (AMD EPYC), summing to 93 s.", "r²SCAN relaxation (11 atoms, 135 k-points, spin-polarised, 7 steps): 16 s on 16 vCPUs (AMD EPYC).", "r²SCAN single point with band energies, 3 runs (22 atoms, spin-polarised): from 11 s (45 k-points, bands at 11 k-points) to 32 s (135 k-points, bands at 136 k-points) on 16 vCPUs (AMD EPYC), summing to 61 s.", "r²SCAN+SOC single point with band energies (22 atoms, 45 k-points, bands at 11 k-points): 41 s on 16 vCPUs (AMD EPYC).", "Together these used 64 vCPU-minutes."]}}